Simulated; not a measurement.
{"fragment": "Al(CH3)Cp", "formula": "AlC6H8", "abbreviations": {"Cp": "cyclopentadienyl, C5H5"}, "face": "IrAl(110)", "about": "Part of a network of reactions for the thermal atomic layer deposition of IrAl on itself. The slab was cut from the crystal at rev-vdW-DF2's lattice (a = 3.006 Å), and is 6.5 Å thick, with its lowest 50% of atoms held and Al and Ir outermost. In rev-vdW-DF2 it had the lowest surface energy, by only 1 to 3%, of 8 endings of 5 low-index faces that aren't polar, each in its smallest cell, at chemical potentials midway between those of the film's equilibria with its two neighbouring solids. In rev-vdW-DF2's tests of this slab with Cl, CO and an adatom, a finer k-mesh than the energies' moved an energy of adsorption by up to 0.04 eV (2.2%), a wider cell (where the site was the same) by 0.02 eV (1.0%), and more held layers by 0.08 eV (4.1%), where the percentages are of those energies' mean size.", "method": "Plane-wave PAW DFT. rev-vdW-DF2 made the structures and vibrations, from starts that learned potentials proposed, and r²SCAN+rVV10, optB88-vdW and RPBE are single points on those structures. optB88-vdW is close kin to rev-vdW-DF2, so their agreement shows little, and RPBE has no dispersion, so it binds large fragments too weakly. A star marks what is adsorbed. Each fragment is alone in its cell on a clean face, where a film that grows is crowded and rough. Energies are electronic, with no zero-point energy unless they say so. The slab is Al32Ir32, with its lowest 32 atoms held, in a cell of 1.02 nm² by 25 Å, with a dipole correction. Its k-mesh is 2×2 shifted for structures and 3×3 for energies, which are extrapolated from a Gaussian smearing of 0.2 eV. Each energy had a search for lower electronic states. rev-vdW-DF2's also tested for a magnet, and the other methods have spin only where it found one. Free molecules and solids were relaxed in rev-vdW-DF2 too, in cells and meshes of their own, and each method has one cutoff for them and the slab. Atoms count as bonded within 1.22 times the sum of their covalent radii plus 0.1 Å, and hollows of different stacking aren't told apart. Wavenumbers are with the slab held still, so by the reduced mass the stretch of a bond to one of its atoms is too low, by up to about half where that atom is much the lighter.", "search": "The learned potential PET-MAD relaxed 112 starts, which were made by docking it at random sites. It then tried 96 changes to the lowest. Another learned potential relaxed 144 more starts. DFT relaxed 2 of the proposed structures.", "known_errors": ["Against 9 binding energies of H, O and small molecules on Ru, Rh and Ir, derived from measurements, the mean absolute error was 0.33 eV (29% of the mean size) in rev-vdW-DF2, 0.49 (43%) in r²SCAN+rVV10, 0.33 (29%) in optB88-vdW and 0.29 (25%) in RPBE. In rev-vdW-DF2, all of them were too strong. RPBE's error is mostly that of NH₃ and two alkanes, which it binds too weakly or not at all. In rev-vdW-DF2, 7 differences between them of over 0.2 eV (0.61 on average) were 25% off, and 100% had the right sign. So rev-vdW-DF2 missed our pass mark (0.2 eV and 25%, with differences under 50% off and 85% right in sign). Trends between faces are barely tested. No measured case had a halogen, a precursor or a large ligand, or was on Mo or a compound.", "In all 26 whole reactions that were checked against tabulated enthalpies (of metal halides, carbonyls and RuO₄), all four methods put the way from the gaseous precursor to the film too far uphill, by a mean 1.6 to 1.9 eV a molecule (47% to 57% of the mean size). Their spread doesn't show this error, and how it's shared among the steps is unknown.", "A random 75 early fragments were searched again, about three times as hard and from another seed. In rev-vdW-DF2 that found a state over 0.1 eV lower (3% of a mean formation energy) in 6 of them, by at most 0.8 eV. The larger ones among them had had about 50 to 65 starts on PET-MAD, where later ones have 112."], "first_starts_that_became_something_else_on_PET-MAD": {"Al(Cp)* + CH3*": 11, "Al(cyclo[CCHCHCHCH])(CH3)* + H*": 1}, "formation_energy_eV": {"reaction": "Al(solid) + 6 CH4(g) → Al(CH3)(Cp)* + 8 H2(g)", "rev-vdW-DF2": 3.29, "r²SCAN+rVV10": 3.6, "optB88-vdW": 3.4, "RPBE": 5.41, "range": "2.12 eV, 54% of their mean size (0.31 eV without RPBE)", "signs": "agree"}, "in_rev-vdW-DF2": {"bonded": "Al to 2 Al and 2 Ir; C to 1 Ir (×4); C to 1 Al", "bonds_to_the_slab_Å": {"Al1–Ir(s)": [2.54, 2.54], "Al1–Al(s)": [2.57, 3.11], "C6–Ir(s)": [2.22], "C8–Ir(s)": [2.22], "C10–Ir(s)": [2.22], "C12–Ir(s)": [2.22], "C14–Al(s)": [2.27]}, "own_bonds_Å": {"Al1–C2": 1.96, "C6–C8": 1.45, "C8–C10": 1.5, "C10–C12": 1.45, "Al1–C14": 2.23, "C6–C14": 1.52, "C12–C14": 1.52}, "bader_charge_e": 0.31, "bader_charges_e": {"Al1": 2.08, "C2": -0.71, "C6": -0.13, "C8": -0.15, "C10": -0.15, "C12": -0.13, "C14": -0.69}, "work_function_eV": {"clean": 5.22, "with_it": 4.38}, "d_band_centre_of_the_bonded_atoms_when_clean_eV": -1.69, "largest_move_of_a_slab_atom_Å": 0.17, "wavenumbers_cm-1": "72 102 126 153 159 166 237 238 251 311 387 394 540 584 621 640 662 739 749 853 858 863 914 921 957 963 993 1030 1033 1153 1170 1214 1254 1299 1324 1394 1402 2876 2918 2994 3004 3051 3055 3063 3071", "poses_and_their_eV_above_it_on_the_structures_mesh": [["Al to 2 Al and 2 Ir; C to 1 Ir (×4); C to 1 Al", 0.0], ["Al to 1 Ir; C to 1 Ir", 1.02]], "structure_Å": "Al1 0.00 0.00 1.81; C2 -0.66 0.46 3.60; H3 -1.54 1.12 3.53; H4 0.11 0.99 4.19; H5 -0.95 -0.44 4.16; C6 3.24 -0.83 1.95; H7 3.57 0.10 2.43; C8 4.11 -1.98 1.92; H9 5.08 -2.00 2.41; C10 3.24 -3.21 1.92; H11 3.58 -4.13 2.41; C12 1.86 -2.78 1.95; H13 1.10 -3.40 2.43; C14 1.80 -1.27 2.15; H15 1.51 -1.07 3.20; Al(s) -2.04 1.44 -0.04; Al(s) 1.43 -1.01 -0.07; Ir(s) 0.58 1.46 -0.20; Ir(s) -1.18 -1.03 -0.20; Ir(s) 4.04 -1.06 -0.10; Ir(s) 2.35 -3.46 -0.10"}, "notes_on_the_results": {"doubts": ["It has a ring that lies on the slab, and holds its Al by only one carbon, so it's well on the way to splitting."]}, "run_times": ["a search for a fragment's poses with the learned potential PET-MAD (79 atoms): 558 s on 16 vCPUs (Intel Xeon).", "relaxations with a learned potential, and not DFT (79 atoms): 28 s on one shared H100.", "rev-vdW-DF2 relaxation of a slab, 3 runs (64 to 79 atoms): 18 to 180 s each on 16 vCPUs (AMD EPYC, Intel Xeon).", "rev-vdW-DF2 single point on a slab, with a search for lower electronic states, 3 runs (64 to 79 atoms): 13 to 199 s each on 16 vCPUs (AMD EPYC).", "r²SCAN+rVV10 single point on a slab, with a search for lower electronic states, 2 runs (64 to 79 atoms): 79 to 112 s each on 16 vCPUs (AMD EPYC).", "optB88-vdW single point on a slab, with a search for lower electronic states, 2 runs (64 to 79 atoms): 30 to 53 s each on 16 vCPUs (AMD EPYC).", "RPBE single point on a slab, with a search for lower electronic states, 2 runs (64 to 79 atoms): 19 to 23 s each on 16 vCPUs (AMD EPYC).", "rev-vdW-DF2 force constants of an adsorbate by finite differences in the DFT code, 3 runs (79 atoms): 258 to 448 s each on 16 vCPUs (AMD EPYC, Intel Xeon)."]}